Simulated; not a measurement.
{"formula": "BaAgScF6", "space_group": "P-31c", "property": "electric field gradients and quadrupole couplings", "method": {"name": "r²SCAN", "program": "dft", "known_error": "In our tests on 74 crystals, 83 quadrupole couplings of various elements lay typically 10% from the measured ones, and within 25% four times in five, though small ones can be far off."}, "notes": ["The gradients are for atoms at rest. Vzz is the tensor's principal value of largest size. A coupling is the size of eQVzz/h, for the isotope's tabulated quadrupole moment Q (Stone, IAEA, INDC(NDS)-0833, 2021).", "The remaining notes are on the crystal's structure and ground state.", "r²SCAN puts Cu's and Ag's filled d levels too high, so such a compound's gap is typically 1 to 2 eV too narrow, and can close."], "values": {"sites": {"Ag": {"Vzz_1e21_V_per_m2": 3.98, "asymmetry": 0.0}, "Ba": {"Vzz_1e21_V_per_m2": -0.025, "asymmetry": 0.0, "isotope": "137Ba", "quadrupole_coupling_size_MHz": 0.144, "highest_NQR_line_MHz": 0.072}, "Sc": {"Vzz_1e21_V_per_m2": 0.27, "asymmetry": 0.0, "Vzz_axis": "along c", "isotope": "45Sc", "quadrupole_coupling_size_MHz": 1.45, "highest_NQR_line_MHz": 0.311}, "F": {"Vzz_1e21_V_per_m2": -2.83, "asymmetry": 0.26}}}, "structure": {"cell": {"a": 5.916, "c": 10.698}, "sites": [["Ag", "2c", "1/3", "2/3", 0.25], ["Ba", "2b", 0, 0, 0], ["Sc", "2d", "2/3", "1/3", 0.25], ["F", "12i", 0.0542, 0.3837, 0.6423]], "relaxed_in": "r²SCAN", "starting_structure": "a calculated one from the Alexandria database"}, "ground_state": {"method": "r²SCAN", "program": "dft", "energy_above_hull_meV_per_atom": 68, "magnetic_order": "none"}, "run_times": {"this_property": ["r²SCAN single point with electric field gradients (18 atoms, 150 k-points): 16 s on 4 vCPUs (AMD EPYC)."]}}